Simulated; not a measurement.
{"step": "H2O* → OH* + H*", "face": "Ru(10-11)", "about": "Part of a network of reactions for the thermal atomic layer deposition of Ru on itself. The slab was cut from the crystal at rev-vdW-DF2's lattice (a = 2.711, c = 4.276 Å), and is 6.5 Å thick, with its lowest 50% of atoms held. In rev-vdW-DF2 its surface energy is 10% above that of the lowest face that was tried, (0001). In rev-vdW-DF2's tests of this slab with Cl, CO and an adatom, a finer k-mesh than the energies' moved an energy of adsorption by up to 0.02 eV (1.0%), a wider cell (where the site was the same) by 0.008 eV (0.4%), and more held layers by 0.09 eV (4.8%), where the percentages are of those energies' mean size.", "method": "Plane-wave PAW DFT in our DFT code. rev-vdW-DF2 made the structures and vibrations, from starts that learned potentials proposed, and r²SCAN+rVV10, optB88-vdW and RPBE are single points on those structures. optB88-vdW is close kin to rev-vdW-DF2, so their agreement shows little, and RPBE has no dispersion, so it binds large fragments too weakly. A star marks what is adsorbed. Each fragment is alone in its cell on a clean face, where a film that grows is crowded and rough. Energies are electronic, with no zero-point energy unless they say so. The slab is Ru56, with its lowest 28 atoms held, in a cell of 0.93 nm² by 22.5 Å, with a dipole correction. Its k-mesh is 2×2 shifted for structures and 3×3 for energies, which are extrapolated from a Gaussian smearing of 0.2 eV. Each energy had a search for lower electronic states. rev-vdW-DF2's also tested for a magnet, and the other methods have spin only where it found one. Wavenumbers are with the slab held still, so by the reduced mass the stretch of a bond to one of its atoms is too low, by up to about half where that atom is much the lighter. Reactants and products are each at their lowest found, and apart, from runs that aren't among those timed here. Free molecules and solids were relaxed in rev-vdW-DF2 too, in cells and meshes of their own, and each method has one cutoff for them and the slab. Atoms count as bonded within 1.22 times the sum of their covalent radii plus 0.1 Å, and hollows of different stacking aren't told apart.", "search": "The learned potential PET-MAD began 18 scans and 40 guesses with the bonds half made, and refined the lowest, which it also tried at 24 other places. Another learned potential climbed from 32 copies of the lowest tops. DFT tried 4 of the lowest paths, and a lower one may exist. Moves between sites and conformers are taken to be faster than the step. One calculator jumped between all these structures, which is the likely cause of any warning on its trajectory's energy.", "known_errors": ["Against 15 barriers of small molecules on Ru, Rh, Ir and NiAl, derived from measurements (three are those of functionals that match molecular beams, one of them RPBE), the mean absolute error was 0.41 eV (46% of the mean size) in rev-vdW-DF2, 0.50 (55%) in r²SCAN+rVV10, 0.35 (39%) in optB88-vdW and 0.16 (18%) in RPBE. On average rev-vdW-DF2 put the 7 from the gas 0.56 eV (77%) too low, the 5 splittings on the surface 0.29 eV (31%) too low and the 3 recombinations 0.28 eV (22%) too high. In rev-vdW-DF2, 29 differences between them of over 0.2 eV (0.87 on average) were 58% off, and 86% had the right sign. So rev-vdW-DF2 missed our pass mark (0.2 eV and 25%, with differences under 50% off and 85% right in sign). RPBE met it. Trends between faces are barely tested. No measured case had a halogen, a precursor or a large ligand, or was on Mo or a silicide.", "A random 162 steps were searched again on PET-MAD alone, about three times as hard and from another seed. In rev-vdW-DF2 its top was over 0.1 eV lower (about 14% of a typical barrier) in 24, and that much higher in 11. Only 10 of the lower ones were converged saddles that lead to the products, and those were at most 0.5 eV lower.", "As a test of the program alone, VASP made r²SCAN+rVV10 single points on the same structures for 1099 steps of smaller fragments without spin. Its barriers differed from our DFT code's by a mean 0.004 eV (0.6% of their mean size), and by at most 0.03."], "outcome": "The top is a saddle that was converged on DFT's forces, with a negative curvature along its mode. DFT relaxations from its two sides gave the structures before and after it. Those could stop at 0.05 eV/Å, so either may be a shelf and no true minimum.", "top_above_the_reactants_eV": {"rev-vdW-DF2": 0.63, "r²SCAN+rVV10": 0.66, "optB88-vdW": 0.68, "RPBE": 0.87, "range": "0.24 eV, 34% of their mean size (0.05 eV without RPBE)"}, "top_above_the_free_molecule_eV": {"rev-vdW-DF2": -0.02, "r²SCAN+rVV10": -0.12, "optB88-vdW": 0.02, "RPBE": 0.61, "range": "0.73 eV, 379% of their mean size (0.14 eV without RPBE)", "signs": "differ, but only by RPBE's"}, "reaction_energy_eV": {"rev-vdW-DF2": -0.82, "r²SCAN+rVV10": -0.97, "optB88-vdW": -0.76, "RPBE": -0.52, "range": "0.45 eV, 59% of their mean size (0.21 eV without RPBE)", "signs": "agree"}, "rates": {"about": "By transition-state theory, at kT/h over the highest in free energy of the top and the two sides, with no tunnelling, diffusion or count of equivalent paths. Where two fragments meet, a constant is per site, and is to be multiplied by both coverages. The adsorbate's atoms vibrate harmonically on a rigid slab, with imaginary modes and those under 50 cm⁻¹ raised to that, which understates the entropy of what is loosely bound.", "°C": [200, 300, 400], "forward": {"rev-vdW-DF2_zero_point_change_to_the_top_eV": -0.21, "rev-vdW-DF2_prefactor_over_the_top_at_300_°C_per_s": "5.7e+11", "log10_rate_constant_per_s": {"rev-vdW-DF2": [7.2, 8.0, 8.6], "r²SCAN+rVV10": [6.9, 7.8, 8.4], "optB88-vdW": [6.7, 7.6, 8.3], "RPBE": [4.7, 5.9, 6.8], "range": [2.5, 2.1, 1.8], "range_without_RPBE": [0.5, 0.4, 0.3]}}, "backward": {"rev-vdW-DF2_zero_point_change_to_the_top_eV": -0.08, "rev-vdW-DF2_prefactor_over_the_top_at_300_°C_per_s": "1.6e+13", "log10_rate_constant_per_s": {"rev-vdW-DF2": [-1.5, 1.2, 3.0], "r²SCAN+rVV10": [-3.4, -0.4, 1.7], "optB88-vdW": [-1.3, 1.3, 3.1], "RPBE": [-0.9, 1.7, 3.4], "range": [2.5, 2.1, 1.7], "range_without_RPBE": [2.1, 1.7, 1.4]}}, "from_the_gas": {"about": "Of an ideal gas that is trapped at every collision, and then either leaves or takes this step, on 15 sites a nm².", "collisions_per_site_and_s_at_10_Pa": [19000.0, 17000.0, 16000.0], "log10_chance_per_collision": {"rev-vdW-DF2": [-1.4, -1.6, -1.7], "r²SCAN+rVV10": [-0.5, -0.8, -1.0], "optB88-vdW": [-1.8, -1.9, -2.0], "RPBE": [-8.1, -7.2, -6.4], "range": [7.6, 6.4, 5.4], "range_without_RPBE": [1.3, 1.1, 1.0]}}}, "in_rev-vdW-DF2": {"apart": {"H2O*": "O to 1 Ru", "H*": "H to 3 Ru", "OH*": "O to 3 Ru"}, "along_the_path": {"before": {"eV_against_the_top_on_the_structures_mesh": -0.46, "parting_O1–H2_Å": 0.98, "bonded": "O to 1 Ru"}, "top": {"eV_against_the_top_on_the_structures_mesh": 0.0, "parting_O1–H2_Å": 1.27, "bonded": "O to 2 Ru"}, "after": {"eV_against_the_top_on_the_structures_mesh": -1.18, "parting_O1–H2_Å": 2.8, "bonded": "O to 2 Ru; H to 2 Ru"}}, "at_the_top": {"bonds_to_the_slab_Å": {"O1–Ru(s)": [2.2, 2.22]}, "own_bonds_Å": {"O1–H3": 0.98}, "bader_charge_e": -0.28, "bader_charges_e": {"O1": -1.08, "H2": 0.24, "H3": 0.57}, "work_function_eV": {"clean": 5.2, "with_it": 4.7}, "d_band_centre_of_the_bonded_atoms_when_clean_eV": -1.38, "largest_move_of_a_slab_atom_Å": 0.08, "wavenumbers_cm-1": "1328i 211 216 364 370 539 568 1101 3526", "structure_Å": "O1 0.00 0.00 1.53; H2 -0.05 1.21 1.17; H3 0.14 -0.28 2.46; Ru(s) 1.18 -0.55 -0.26; Ru(s) -1.53 -0.57 0.06"}}, "notes": ["No barrier was sought between the gas and its adsorbed state."], "run_times": ["a search for a fragment's poses with the learned potential PET-MAD (59 atoms): 70 s on 16 vCPUs (Intel Xeon).", "a search for a step's saddles with the learned potential PET-MAD (59 atoms): 808 s on 16 vCPUs (AMD EPYC).", "rev-vdW-DF2 search for a saddle and its ends in our DFT code, with the learned potential PET-MAD choosing the steps, 2 runs (59 atoms): 311 to 1,646 s each on 16 vCPUs (AMD EPYC, Intel Xeon).", "rev-vdW-DF2 relaxation of a slab in our DFT code (56 atoms): 27 s on 16 vCPUs (AMD EPYC).", "rev-vdW-DF2 single point on a slab in our DFT code, with a search for lower electronic states, 3 runs (56 to 59 atoms): 19 to 238 s each on 16 vCPUs (AMD EPYC).", "r²SCAN+rVV10 single point on a slab in our DFT code, with a search for lower electronic states, 2 runs (56 to 59 atoms): 109 to 134 s each on 16 vCPUs (AMD EPYC).", "optB88-vdW single point on a slab in our DFT code, with a search for lower electronic states, 2 runs (56 to 59 atoms): 31 to 45 s each on 16 vCPUs (AMD EPYC).", "RPBE single point on a slab in our DFT code, with a search for lower electronic states, 2 runs (56 to 59 atoms): 36 to 65 s each on 16 vCPUs (Intel Xeon).", "searches for saddles and their ends with a learned potential, and not DFT (59 atoms): 14 s on one shared H100.", "rev-vdW-DF2 force constants of an adsorbate by finite differences in our DFT code (59 atoms): 201 s on 16 vCPUs (AMD EPYC)."]}